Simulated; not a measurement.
{"formula": "BaTiN2", "space_group": "P4/nmm", "property": "elastic stiffness", "method": {"name": "r²SCAN, from the stresses under strains of about 1% with the atoms relaxed, at 0 K", "program": "dft", "known_error": "In our tests of r²SCAN on semiconductors and insulators without moments, the bulk modulus was typically 6% from the measured one (167 crystals), and the shear modulus 4%, mostly too high (57)."}, "notes": ["The constants are the independent ones, in Voigt's notation, with x along a and y in the plane of a and b.", "The first three moduli are a polycrystal's, as Hill's means of Reuss's and Voigt's bounds, and they give the sound speeds and the Debye temperature. The hydrostatic bulk modulus is a single crystal's, in the limit of zero pressure. The minimum conductivity is Cahill's estimate of what vibrations alone would carry in the same solid fully disordered, at high temperature, and isn't the crystal's.", "An elastically stable crystal can still have unstable vibrations."], "caution": "Some of these results are doubtful; see the notes after them.", "values": {"bulk_modulus_GPa": 111, "shear_modulus_GPa": 49.3, "young_modulus_GPa": 129, "poisson_ratio": 0.31, "elastically_stable": true, "elastic_constants_GPa": {"C11": 192, "C12": 139, "C13": 63.0, "C33": 133, "C44": 36.0, "C66": 128}, "density_g_per_cm3": 5.55, "hydrostatic_bulk_modulus_GPa": 105, "bulk_modulus_bounds_GPa": [105, 116], "shear_modulus_bounds_GPa": [41.6, 57.0], "universal_anisotropy_index": 2.0, "bulk_over_shear_modulus": 2.24, "young_moduli_along_x_y_z_GPa": [89.7, 89.7, 109], "linear_compressibilities_along_x_y_z_per_TPa": [1.94, 1.94, 5.66], "longitudinal_sound_speed_km_per_s": 5.64, "transverse_sound_speed_km_per_s": 2.98, "mean_sound_speed_km_per_s": 3.33, "debye_temperature_K": 394, "minimum_lattice_thermal_conductivity_W_per_m_K": 1.0}, "structure": {"origin_choice": 2, "cell": {"a": 3.985, "c": 8.04}, "sites": [["Ba", "2c", 0.25, 0.25, 0.3309], ["Ti", "2c", 0.25, 0.25, 0.9207], ["N", "2a", 0.75, 0.25, 0], ["N", "2c", 0.25, 0.25, 0.6953]], "relaxed_in": "r²SCAN", "starting_structure": "a calculated one, made by putting other elements into a structure from the Materials Project or the Crystallography Open Database and relaxing it with the learned potential PET-OMat"}, "ground_state": {"method": "r²SCAN", "program": "dft", "energy_above_hull_meV_per_atom": 0, "magnetic_order": "none"}, "notes_on_the_results": {"notes": ["The crystal is so anisotropic that its polycrystal's shear modulus, and what follows from that, is only a rough guide.", "The remaining notes are on the crystal's structure and ground state.", "At its size, the gap in r²SCAN is typically 20 to 40% too narrow, by our tests, and can be under half the real one."]}, "run_times": {"this_property": ["r²SCAN relaxation in a fixed cell for the elastic constants, 2 runs (8 atoms, 150 k-points, 4 steps): 7 to 9 s each on 16 vCPUs (AMD EPYC).", "r²SCAN relaxation in a fixed cell for the elastic constants, 3 runs (8 atoms, 150 k-points): from 5 s (2 steps) to 20 s (4 steps) on 4 vCPUs (AMD EPYC), summing to 34 s.", "Together these used 6.5 vCPU-minutes."]}}